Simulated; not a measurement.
{"material": "amorphous SiO₂/largely crystalline HfO₂ with an oxide layer of 75% Al and 25% Ge", "family": "dipole layers between amorphous silica and largely crystalline hafnia", "design": {"dopant": "Ge", "codopant": "Al", "share": 75}, "added_cations_1e14_per_cm2": {"Al": 5.44, "Ge": 1.81}, "method": "Learned potentials made this structure. NEP89 quenched the two films, and PET-MAD relaxed them, and then, with every mass set to 25 u, melted the middle of the stack at 5000 K, held it at 3200 K for 4.5 ps, cooled it to 1400 K in 9 ps and then to 100 K, and relaxed it. r²SCAN at 500 eV (PAW, Γ point, dipole correction) then relaxed it for up to 12 steps, towards 0.12 eV/Å. Atoms tagged 0 stayed where the potentials put them, and those tagged 2 moved as one body. The undoped stacks' and crystalline oxides' values were calculated beforehand in the DFT code, with the same PAW files. A threshold shift is the vacuum step of a blank, which is the same stack with a layer of HfO₂, less this stack's.", "check_against_measurements": "This method missed its check: for six elements, differences between mean shifts were 0.32 V off, where 0.25 was allowed and predicting no change gives 0.44. That supports a large change's direction, and not its size. The other quantities are unchecked. Measured with Al alone, in other stacks: +40 mV for each 10¹⁴/cm² (Suarez-Segovia et al., IEEE Electron Device Letters), and +0.12 V for 0.56 nm of its oxide (Zheng et al., IEEE Transactions on Electron Devices, 2022). No measured shift was compared for Ge.", "limits": "There is no silicon channel, gate metal or fixed charge, and the layer was put at the interface by hand. The potentials have no explicit long-range electrostatics. PET-MAD's energies favour large dipoles more than r²SCAN's do, so it probably exaggerates differences between layers. The slab's free faces can set its gap. The melt's height is fixed by an assumed volume for each oxide, which the added thickness mostly repeats.", "note": "This is one small glass. Its step scatters from glass to glass by 0.6 to 1.2 V, depending on the layer, so only the mean of many is a prediction. A state's shares are as the DFT code divides it among the atoms, and another division would give other shares.", "zero_of_the_shifts": "The blank only adds HfO₂ to HfO₂, which should shift nothing, yet its vacuum step lies 0.26 ± 0.05 V from that of the stack with no layer, for an unknown cause. So the zero of these shifts is unsure by about that much, and those from the blank were mostly more negative than the measured ones.", "threshold_shift_of_all_cells_V": {"mean": 0.224, "standard_error": 0.083, "cells": 125, "mean_from_the_stack_with_no_layer": 0.476}, "r2SCAN": {"vacuum_step_hafnia_less_silica_eV": -1.908, "slab_gap_eV": 4.332, "highest_filled_state_shares": {"O": 0.95, "Si": 0.0, "Hf": 0.05, "Al": 0.0, "Ge": 0.0}, "lowest_empty_state_shares": {"O": 0.45, "Si": 0.02, "Hf": 0.43, "Al": 0.01, "Ge": 0.09}, "threshold_shift_V": -0.016, "largest_force_left_eV_per_angstrom": 0.091, "dopants": {"Al": {"effective_coordination_number": 3.92, "oxygen_bond_angstrom": 1.771, "share_of_its_oxygens_on_Si": 0.59, "share_of_its_oxygens_on_Hf": 0.5}, "Ge": {"effective_coordination_number": 3.96, "oxygen_bond_angstrom": 1.764, "share_of_its_oxygens_on_Si": 0.38, "share_of_its_oxygens_on_Hf": 0.38}}, "Si_O_Si_bridges": 38, "oxygens_on_one_Si": 20, "O_O_bonds": 0}, "structure_from_the_learned_potentials": {"cell_angstrom": [10.5, 10.5, 28.0], "elements": "O O O O O Si O Si O O O O Si O Si O Si O Si O O O O Si O Si Si Si O Si O O O Si O Si Si O Si Si O O Si O O Si O Si O O O O O O O Si Si O O O O Si O O O O O O Si O O Si O O O O Hf O Hf Hf Hf Hf O O O O O O O Hf O O O O O O Hf O Hf Hf O O O O O O Hf O O O O Hf O Hf O O O Hf O Hf O O O O Hf O O O O O Hf Hf Hf O O Hf Hf O O Hf O Hf Hf Hf O Al O O O O Ge O O Al Al Al O O Al O O Ge O Al O", "tags": "111010001010100110011111111010010001111111010010001100111010000001000010112111222221212221211121221211112122112121212222221122122212111112112112111111111111111111111", "positions_angstrom": [[10.096, 4.886, 16.824], [2.432, 7.639, 9.626], [4.857, 1.362, 10.261], [7.817, 4.798, 7.818], [7.53, 0.105, 14.514], [1.522, 1.25, 6.068], [5.402, 3.393, 7.562], [4.64, 0.647, 6.199], [6.48, 8.377, 11.616], [2.52, 8.545, 5.248], [4.207, 4.006, 9.682], [1.077, 5.396, 6.548], [4.723, 0.102, 9.247], [9.558, 6.74, 7.78], [8.636, 4.002, 6.662], [9.513, 0.99, 9.143], [2.968, 6.65, 15.192], [3.071, 0.876, 5.954], [10.462, 2.067, 8.421], [3.82, 8.998, 11.793], [0.016, 9.578, 10.802], [7.464, 6.933, 9.429], [4.097, 2.891, 12.271], [10.364, 4.101, 10.733], [0.549, 10.243, 17.349], [2.047, 6.919, 18.159], [5.107, 8.342, 12.49], [1.106, 8.886, 5.965], [9.236, 3.397, 11.582], [4.436, 5.568, 5.566], [0.708, 10.421, 5.505], [0.528, 3.056, 9.655], [4.964, 9.688, 5.565], [10.241, 6.297, 6.36], [1.336, 2.779, 5.462], [6.944, 8.408, 10.02], [4.882, 2.925, 10.798], [8.157, 9.421, 9.757], [4.438, 3.014, 13.88], [9.195, 10.478, 10.361], [2.137, 5.699, 14.16], [9.602, 5.272, 9.881], [2.011, 4.146, 6.094], [10.109, 9.61, 13.442], [1.316, 8.785, 7.592], [4.153, 4.334, 8.046], [1.209, 7.833, 12.299], [5.995, 3.208, 6.037], [0.04, 7.7, 5.582], [4.352, 5.691, 7.187], [0.862, 4.843, 11.856], [4.631, 6.526, 15.386], [7.597, 3.036, 5.931], [9.241, 5.176, 5.693], [3.144, 10.132, 9.246], [10.348, 8.65, 12.126], [0.742, 5.116, 13.479], [9.753, 3.099, 7.403], [9.112, 5.525, 19.277], [5.626, 4.54, 5.172], [3.855, 8.33, 7.486], [4.02, 8.399, 5.857], [4.667, 7.1, 5.121], [5.421, 1.825, 5.433], [1.115, 1.322, 7.613], [5.654, 9.258, 9.424], [2.792, 3.655, 7.448], [5.012, 0.698, 7.783], [2.661, 8.774, 8.509], [3.067, 4.83, 5.052], [6.387, 3.337, 11.139], [8.626, 5.834, 8.748], [0.416, 7.024, 18.161], [7.082, 7.677, 16.985], [2.229, 1.94, 22.946], [7.894, 2.616, 16.238], [3.946, 9.96, 18.497], [5.199, 8.141, 18.574], [7.478, 8.338, 22.519], [2.227, 5.752, 21.424], [0.478, 8.339, 22.522], [0.479, 3.088, 22.521], [7.479, 6.865, 21.131], [8.021, 2.415, 13.596], [0.478, 9.59, 20.937], [8.868, 8.229, 18.768], [0.479, 1.617, 21.132], [5.729, 7.193, 22.945], [0.479, 4.34, 20.939], [7.508, 4.016, 18.836], [9.226, 9.632, 22.893], [2.206, 5.731, 19.248], [4.311, 4.63, 17.581], [5.952, 2.863, 19.0], [9.227, 1.94, 22.945], [9.575, 0.301, 19.334], [3.979, 8.338, 22.522], [7.477, 1.615, 21.131], [6.576, 9.122, 15.6], [5.728, 5.752, 21.423], [2.406, 8.426, 18.584], [5.624, 0.13, 19.309], [6.055, 5.584, 19.354], [2.372, 0.231, 15.228], [2.228, 7.191, 22.948], [7.423, 5.28, 12.892], [5.727, 0.502, 21.421], [9.228, 7.191, 22.947], [7.194, 10.203, 17.125], [5.341, 1.727, 14.524], [3.976, 4.338, 20.94], [0.195, 9.071, 18.949], [7.478, 9.589, 20.936], [5.544, 6.242, 17.582], [3.976, 9.588, 20.938], [3.636, 1.549, 17.551], [2.226, 9.633, 22.896], [2.227, 0.503, 21.422], [0.478, 6.866, 21.132], [9.228, 0.503, 21.42], [5.728, 1.942, 22.946], [5.727, 4.384, 22.898], [2.519, 6.389, 16.74], [9.569, 2.987, 18.647], [7.478, 3.087, 22.522], [3.978, 1.616, 21.132], [1.023, 2.288, 16.692], [3.978, 6.864, 21.135], [7.476, 4.339, 20.938], [2.225, 4.383, 22.898], [0.428, 9.733, 15.386], [9.228, 5.752, 21.423], [7.004, 9.155, 18.75], [7.348, 5.259, 17.208], [9.976, 1.025, 14.943], [0.591, 1.542, 18.602], [4.008, 3.217, 18.817], [9.228, 4.381, 22.895], [2.124, 0.333, 19.345], [9.902, 3.026, 15.755], [5.728, 9.633, 22.895], [0.367, 4.612, 18.748], [8.998, 6.753, 17.238], [3.978, 3.087, 22.523], [5.423, 4.251, 14.139], [2.663, 1.817, 16.041], [4.641, 9.574, 16.446], [10.007, 6.133, 13.93], [4.801, 6.788, 12.773], [9.023, 7.705, 12.006], [7.026, 1.828, 14.95], [5.112, 9.176, 13.961], [7.186, 7.267, 14.359], [5.791, 5.932, 13.933], [8.955, 0.662, 13.445], [2.52, 8.06, 11.248], [2.496, 8.208, 14.926], [9.766, 8.194, 15.994], [3.653, 9.538, 14.987], [0.282, 3.739, 14.201], [8.684, 0.622, 11.732], [8.469, 6.638, 13.266], [1.828, 3.132, 19.027], [7.677, 3.586, 12.239], [3.134, 2.929, 14.81]]}, "structure_after_r2SCAN": {"cell_angstrom": [10.5, 10.5, 28.0], "elements": "O O O O O Si O Si O O O O Si O Si O Si O Si O O O O Si O Si Si Si O Si O O O Si O Si Si O Si Si O O Si O O Si O Si O O O O O O O Si Si O O O O Si O O O O O O Si O O Si O O O O Hf O Hf Hf Hf Hf O O O O O O O Hf O O O O O O Hf O Hf Hf O O O O O O Hf O O O O Hf O Hf O O O Hf O Hf O O O O Hf O O O O O Hf Hf Hf O O Hf Hf O O Hf O Hf Hf Hf O Al O O O O Ge O O Al Al Al O O Al O O Ge O Al O", "tags": "111010001010100110011111111010010001111111010010001100111010000001000010112111222221212221211121221211112122112121212222221122122212111112112112111111111111111111111", "positions_angstrom": [[10.154, 4.471, 16.512], [2.452, 7.553, 9.542], [4.864, 1.298, 10.244], [7.817, 4.798, 7.818], [7.533, -0.124, 14.332], [1.522, 1.25, 6.068], [5.402, 3.393, 7.562], [4.64, 0.647, 6.199], [6.592, 8.348, 11.505], [2.52, 8.545, 5.248], [4.248, 3.992, 9.678], [1.077, 5.396, 6.548], [4.715, 0.064, 9.22], [9.558, 6.74, 7.78], [8.636, 4.002, 6.662], [9.506, 0.989, 9.117], [3.086, 6.383, 14.948], [3.071, 0.876, 5.954], [10.462, 2.067, 8.421], [3.881, 8.796, 11.676], [-0.009, 9.431, 10.638], [7.445, 6.895, 9.367], [4.113, 2.832, 12.183], [10.393, 4.029, 10.647], [0.69, 9.857, 17.013], [2.143, 6.464, 17.877], [5.205, 8.155, 12.309], [1.106, 8.886, 5.965], [9.333, 3.248, 11.516], [4.436, 5.568, 5.566], [0.708, 10.421, 5.505], [0.604, 3.025, 9.592], [4.964, 9.688, 5.565], [10.241, 6.297, 6.36], [1.336, 2.779, 5.462], [6.954, 8.38, 9.895], [4.917, 2.86, 10.737], [8.155, 9.38, 9.559], [4.512, 2.847, 13.769], [9.196, 10.385, 10.238], [2.264, 5.471, 13.892], [9.573, 5.199, 9.863], [2.011, 4.146, 6.094], [9.997, 9.274, 13.247], [1.316, 8.785, 7.592], [4.153, 4.334, 8.046], [1.252, 7.7, 12.183], [5.995, 3.208, 6.037], [0.04, 7.7, 5.582], [4.352, 5.691, 7.187], [0.954, 4.751, 11.684], [4.742, 6.317, 15.099], [7.597, 3.036, 5.931], [9.241, 5.176, 5.693], [3.133, 10.115, 9.26], [10.356, 8.42, 11.894], [0.844, 4.873, 13.308], [9.753, 3.099, 7.403], [9.186, 5.048, 18.936], [5.626, 4.54, 5.172], [3.855, 8.33, 7.486], [4.02, 8.399, 5.857], [4.667, 7.1, 5.121], [5.421, 1.825, 5.433], [1.115, 1.322, 7.613], [5.636, 9.213, 9.369], [2.792, 3.655, 7.448], [5.012, 0.698, 7.783], [2.661, 8.774, 8.509], [3.067, 4.83, 5.052], [6.448, 3.168, 11.091], [8.626, 5.834, 8.748], [0.52, 6.533, 17.868], [7.18, 7.292, 16.714], [2.317, 1.428, 22.602], [7.941, 2.263, 16.189], [4.038, 9.497, 18.231], [5.276, 7.686, 18.273], [7.567, 7.825, 22.175], [2.315, 5.239, 21.079], [0.566, 7.826, 22.177], [0.567, 2.575, 22.177], [7.567, 6.352, 20.787], [8.163, 2.252, 13.594], [0.566, 9.077, 20.592], [8.982, 7.759, 18.482], [0.567, 1.104, 20.787], [5.818, 6.68, 22.601], [0.567, 3.827, 20.594], [7.609, 3.508, 18.425], [9.314, 9.119, 22.548], [2.332, 5.248, 18.921], [4.414, 4.203, 17.207], [6.03, 2.409, 18.676], [9.316, 1.428, 22.6], [9.678, -0.178, 18.993], [4.067, 7.825, 22.178], [7.566, 1.102, 20.786], [6.665, 8.786, 15.378], [5.816, 5.239, 21.079], [2.477, 7.973, 18.294], [5.726, -0.338, 18.991], [6.14, 5.1, 19.009], [2.459, -0.041, 14.906], [2.316, 6.678, 22.603], [7.507, 5.056, 12.743], [5.815, -0.01, 21.076], [9.316, 6.678, 22.602], [7.34, 9.808, 16.896], [5.411, 1.521, 14.324], [4.064, 3.825, 20.596], [0.306, 8.628, 18.585], [7.566, 9.076, 20.591], [5.642, 5.807, 17.264], [4.064, 9.075, 20.594], [3.691, 1.17, 17.259], [2.314, 9.12, 22.551], [2.316, -0.01, 21.077], [0.567, 6.353, 20.788], [9.316, -0.01, 21.076], [5.816, 1.429, 22.602], [5.816, 3.871, 22.553], [2.651, 5.993, 16.454], [9.665, 2.54, 18.351], [7.566, 2.574, 22.177], [4.066, 1.103, 20.788], [1.072, 1.964, 16.406], [4.066, 6.352, 20.791], [7.564, 3.826, 20.594], [2.313, 3.87, 22.554], [0.55, 9.333, 15.092], [9.317, 5.239, 21.078], [7.116, 8.681, 18.462], [7.436, 4.864, 16.857], [10.071, 0.675, 14.718], [0.686, 1.104, 18.286], [4.105, 2.824, 18.484], [9.316, 3.868, 22.55], [2.198, -0.145, 19.017], [9.958, 2.664, 15.424], [5.817, 9.12, 22.55], [0.46, 4.152, 18.413], [9.085, 6.317, 16.948], [4.066, 2.574, 22.178], [5.54, 4.049, 14.03], [2.713, 1.507, 15.782], [4.724, 9.238, 16.227], [10.082, 5.848, 13.78], [4.953, 6.572, 12.484], [9.122, 7.373, 11.725], [7.064, 1.572, 14.847], [5.198, 8.929, 13.782], [7.3, 7.072, 14.108], [5.912, 5.705, 13.669], [8.974, 0.352, 13.313], [2.601, 7.821, 11.179], [2.573, 7.941, 14.744], [9.912, 7.82, 15.768], [3.742, 9.277, 14.771], [0.449, 3.456, 13.964], [8.668, 0.486, 11.623], [8.587, 6.397, 13.062], [1.923, 2.683, 18.725], [7.768, 3.352, 12.157], [3.215, 2.733, 14.69]]}, "run_times": ["melt and quench of 2 cells with the learned potential PET-MAD, 64 runs (165 atoms): 2,256 to 6,742 s each on 4 vCPUs (AMD EPYC, Intel Xeon).", "r²SCAN relaxation, 128 runs (165 atoms): 96 to 715 s each on 16 vCPUs (AMD EPYC, Intel Xeon).", "HSE06 single point, 4 runs (165 atoms): 383 to 537 s each on 16 vCPUs (AMD EPYC)."]}